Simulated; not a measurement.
{"formula": "C8H18ClLiN2O4", "space_group": "Fdd2", "property": "orbital make-up of the electronic states", "method": {"name": "r²SCAN+rVV10, with Löwdin's projections of the states", "program": "our DFT code", "known_error": "In our tests on 61 crystals, our DFT code and VASP agreed within 0.05 eV on a centre and 1 point on a share nine times in ten, but another choice of orbitals often changes a share by 10 to 60% of itself, and typically moves a centre by 0.1 eV, or by 0.3 for an early metal's d and 0.7 for a metal's p."}, "notes": ["Our DFT code projects the states on free atoms' orbitals, made orthogonal by Löwdin's method, and our own script averages over energy, so counts and shares are approximate.", "A shell's centre is the mean energy of the middle 80% of its filled states, over all its element's atoms, and its marks are the means around their 10% and 90% points. Its count includes its share of the bonds, so a formally empty shell has one too.", "Energies are from the valence-band top, and states are counted down to −12 eV. A shell may have gaps between its marks, so its centre is a mean and needn't be a level. Weight in a distant band can pull a mark far out, and the centre too.", "The shares of the highest filled and the lowest empty state are means over any states that are degenerate with them. Those within 0.3 eV can differ, since a flatter band nearby can outweigh that state.", "The rest of the states lies in shells that aren't named, such as most elements' outer s, or in no orbital, as between the atoms. Most metals' empty p shells aren't projected on, so their neighbours' counts and shares take in part of that weight.", "The remaining notes are on the crystal's structure and ground state.", "The gap in r²SCAN+rVV10 is typically 20 to 30% too narrow, by our tests."], "caution": "Some of these results are doubtful; see the notes after them.", "structure": {"cell": {"a": 14.112, "b": 14.493, "c": 12.154}, "sites": [["Li", "8a", 0, 0, 0.0014], ["C", "16b", 0.0198, 0.1938, 0.3844], ["C", "16b", 0.079, 0.2506, 0.0362], ["C", "16b", 0.0931, 0.2317, 0.562], ["C", "16b", 0.1022, 0.1651, 0.1028], ["O", "16b", 0.0542, 0.0936, 0.0908], ["O", "16b", 0.0763, 0.4225, 0.4144], ["N", "16b", 0.0158, 0.2542, 0.4832], ["H", "16b", 0.008, 0.1229, 0.4112], ["H", "16b", 0.0358, 0.2842, 0.8279], ["H", "16b", 0.0297, 0.3224, 0.4576], ["H", "16b", 0.0892, 0.2014, 0.3468], ["H", "16b", 0.0838, 0.1605, 0.5886], ["H", "16b", 0.0823, 0.3134, 0.0856], ["H", "16b", 0.0888, 0.2788, 0.6315], ["H", "16b", 0.0897, 0.4912, 0.7695], ["H", "16b", 0.117, 0.0055, 0.7214], ["Cl", "8a", 0, 0, 0.5668]], "relaxed_in": "r²SCAN+rVV10", "starting_structure": "a measured one from the Crystallography Open Database"}, "values": {"filled_shells": {"C 2p": {"electrons_per_atom": 2.7, "centre_eV": -5.19, "lower_mark_eV": -8.0, "upper_mark_eV": -3.2}, "O 2p": {"electrons_per_atom": 4.8, "centre_eV": -3.03, "lower_mark_eV": -7.0, "upper_mark_eV": -0.7}, "N 2p": {"electrons_per_atom": 3.0, "centre_eV": -6.55, "lower_mark_eV": -10.1, "upper_mark_eV": -3.3}, "H 1s": {"electrons_per_atom": 0.6, "centre_eV": -5.29, "lower_mark_eV": -10.0, "upper_mark_eV": -3.6}, "Cl 3p": {"electrons_per_atom": 5.8, "centre_eV": -0.09, "lower_mark_eV": -0.4, "upper_mark_eV": 0.0}}, "shares_within_0.3_eV_of_the_valence_band_top_percent": {"Cl 3p": 91, "C 2p": 5, "O 2p": 2, "H 1s": 1, "the rest": 2}, "shares_within_0.3_eV_of_the_conduction_band_bottom_percent": {"C 2p": 47, "O 2p": 30, "H 1s": 11, "the rest": 12}, "shares_of_the_highest_filled_state_percent": {"Cl 3p": 89, "C 2p": 5, "O 2p": 3, "N 2p": 1, "H 1s": 1, "the rest": 2}, "shares_of_the_lowest_empty_state_percent": {"C 2p": 48, "O 2p": 30, "H 1s": 10, "Cl 3p": 1, "the rest": 12}}, "ground_state": {"method": "r²SCAN+rVV10", "program": "our DFT code", "energy_above_hull_meV_per_atom": 123, "magnetic_order": "none"}, "notes_on_the_results": {"notes": ["What a shell has below the lowest energy that is counted, as in the 2s bands of N, O and F, is left out, so its count can be short. That limit may run through a band here, so the marks and centres of N 2p may depend on it."]}, "run_times": {"this_property": ["Our DFT code, r²SCAN+rVV10 single point with density of states (68 atoms, 4×4×4 k-mesh, 8×8×8 k-mesh for the density of states): 2.6 min on 16 vCPUs (AMD EPYC)."]}}